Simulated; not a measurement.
{"formula": "CeMgNi4", "space_group": "F-43m", "property": "pair of antisites", "of": {"defect": "Ce and Mg on each other's sites", "charge": 0}, "method": {"name": "r²SCAN supercell, relaxed in a fixed cell", "program": "dft", "known_error": "It wasn't checked against measurement; in our tests larger cells changed it by up to 0.52 eV, and may change it by more where the two atoms aren't neighbours or leave their sites."}, "notes": ["Two nearby atoms of unlike elements, from among Ce, Mg and Ni, were exchanged in a supercell of 48 atoms that repeats every 9.8 Å, and all atoms were relaxed in the fixed cell.", "The remaining notes are on the crystal's structure and ground state.", "r²SCAN leaves the 4f electron of trivalent Ce at the Fermi level, which can make an insulator a metal. A partly filled 4f shell has several states in r²SCAN, and a calculation can end in one that is up to 0.1 eV per atom above the lowest."], "caution": "Some of these results are doubtful; see the notes after them.", "structure": {"cell": {"a": 6.962}, "sites": [["Ce", "4a", 0, 0, 0], ["Mg", "4c", 0.25, 0.25, 0.25], ["Ni", "16e", 0.6236, 0.6236, 0.6236]], "relaxed_in": "r²SCAN", "starting_structure": "a calculated one from the Materials Project"}, "values": {"energy_to_exchange_two_nearby_atoms_eV": 1.02}, "ground_state": {"method": "r²SCAN", "program": "dft", "energy_above_hull_meV_per_atom": 0, "magnetic_order": "none"}, "notes_on_the_results": {"notes": ["Those differ slightly, which adds to the error of any difference between the runs, and can by itself fail a check.", "The cheapest pair is Ce–Mg (3.01 Å), whose exchange takes 1.02 eV.", "The mean distance to the atoms that were nearest to each site goes from 2.92 to 2.87 Å with Mg on Ce's site (3 Mg, 1 Ce and 12 Ni, which end at 2.75 to 3.05 Å) and from 2.92 to 2.95 Å with Ce on Mg's site (1 Mg, 3 Ce and 12 Ni, which end at 2.83 to 3.09 Å).", "A learned potential (PET-OMat) gave DFT its first guesses, and found no other low minimum by pushing the atoms around this pair, leaving aside any in which it goes back. Also relaxed: Mg–Ni (2.88 Å), 0.44 eV higher. That comparison is only on the relaxation's coarser k-points. A further pair was relaxed only with that potential, which puts Ce–Ni (2.89 Å) higher, though it can misrank them."]}, "run_times": {"this_property": ["The learned potential PET-OMat, relaxations of a supercell with an antisite pair (48 atoms, 3 defect positions): 36 s on 16 vCPUs (AMD EPYC).", "r²SCAN relaxation in a fixed cell, 4 runs (48 atoms, 3×3×3 k-mesh): from 17 s (3 steps) to 53 s (spin-polarised, 2 steps) on 16 vCPUs (AMD EPYC), summing to 2.0 min.", "r²SCAN single point, 6 runs (48 atoms, spin-polarised): from 57 s (3×3×3 k-mesh) to 3.3 min (6×6×6 k-mesh) on 16 vCPUs, summing to 12 min.", "r²SCAN single point, 2 runs (6 atoms): 2 s (6×6×6 k-mesh) and 6 s (12×12×12 k-mesh) on 4 vCPUs (AMD EPYC).", "r²SCAN single point (48 atoms, 3×3×3 k-mesh, spin-polarised): 22 min on 16 vCPUs (AMD EPYC).", "Together these used 9.8 vCPU-hours.", "Its runs, timed or not, include those on the perfect crystal."]}}